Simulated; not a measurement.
{"material": "amorphous Si₉₅Zr₅ oxynitride with 80% N", "family": "silicate glasses and oxynitrides", "design": {"base": "Si", "second": "Zr", "second_percent": 5, "third": null, "third_percent": 0, "fourth": null, "fourth_percent": 0, "nitrogen": 80}, "nominal_atomic_percent": {"N": 47.06, "O": 11.76, "Si": 39.12, "Zr": 2.06}, "method": "One cell of this glass, which learned potentials quenched from the melt and DFT then relaxed. One cell's values scatter about the glass's. Springs kept the hot anions from pairing. So fast a quench leaves more disorder than a real glass has, and the composition may really crystallise or unmix. VASP then calculated the cells in r²SCAN+rVV10 at one k-point, without spin. A cell counts as relaxed if no force is over 0.15 eV/Å. A learned potential proposes how the ions follow a strain or a field, and directions in which it slides are pinned. That can leave one cell's modulus a fifth too high. The moduli are Voigt's averages, an upper bound. Neighbours are counted within 1.32 times the cation's usual distance to its three nearest anions, and their means are over the cations. The mean bond length averages each kind of bond's median. The formation energy is from the elements' crystals and molecules, whose runs had their own cutoff and k-meshes, with no correction. The electrons' responses are plain r²SCAN's. The spectrum is of independent electrons on a finer mesh, with the empty bands raised by HSE06's shift. Tauc's line is fitted where α is 30,000 to 200,000 per cm, and no gap is given where it ends well below the cells' lowest transitions. The index is at 633 nm, from ε∞ in a finite field, with that spectrum's dispersion.", "check_against_measurements": {"summary": "Against measurements on dense films and bulk glasses of oxides and oxynitrides, this method's mean error, and its root-mean-square error in a change, were: density 1% low and 5% (45 cases); Young's modulus 18% low and 21% (29 cases); index 1% high and 3% (34 cases); dielectric constant κ 3% low and 37% (76 cases); Tauc gap 13% low and 23% (31 cases, and 1 with no value). Over amorphous materials of all sorts, they were 1% high and 2% for 50 bond lengths, and 1% high and 13% for 53 coordination numbers. No formation energy or thermal conductivity was compared.", "properties": {"density": {"bar": "met", "least_change_taken_as_resolved": "12%"}, "Young's modulus": {"bar": "missed, with an error in a change of 21% (23% among films), against a bar of 11% and 64% for predicting no change", "least_change_taken_as_resolved": "26%"}, "refractive index": {"bar": "missed, with an error in a change of 4.1% among films, against a bar of 3.5% and 19% for predicting no change", "least_change_taken_as_resolved": "7%"}, "dielectric constant κ": {"bar": "missed, with an error in a change of 37% (45% among films), against a bar of 15% and 90% for predicting no change", "least_change_taken_as_resolved": "45%"}, "Tauc gap": {"bar": "missed, with an error in a change of 23%, against a bar of 9% and 39% for predicting no change", "least_change_taken_as_resolved": "26%"}, "mean bond length": {"bar": "missed, with an error in a change of 2.7% among films, against a bar of 2% and 22% for predicting no change", "least_change_taken_as_resolved": "4%"}, "mean coordination number": {"bar": "missed, with an error in a change of 13% (15% among films), against a bar of 10% and 69% for predicting no change", "least_change_taken_as_resolved": "17%"}}}, "atoms_in_the_cell": {"N": 48, "O": 12, "Si": 40, "Zr": 2}, "density_g_per_cm3": 3.104, "youngs_modulus_gpa": 210.075, "mean_coordination": 4.071, "mean_bond_length_angstrom": 1.755, "formation_energy_ev_per_atom": -1.414, "static_dielectric_constant": 8.294, "refractive_index": 1.988, "tauc_gap_ev": 3.949, "bulk_modulus_gpa": 151.913, "shear_modulus_gpa": 82.738, "electronic_dielectric_constant": 3.839, "hse06_gap_between_levels_at_gamma_ev": 4.236, "failures": [], "structure_from_the_learned_potential": {"cubic_cell_side_angstrom": 10.522, "positions_angstrom": {"N": [[6.204, 7.28, 2.596], [0.133, 7.752, 7.83], [2.522, 6.337, 7.174], [0.189, 8.578, 2.691], [0.581, 9.306, 10.297], [0.841, 7.334, 5.243], [6.668, 1.657, 9.619], [2.465, 3.242, 7.321], [3.338, 3.58, 4.24], [6.937, 4.293, 8.643], [4.564, 0.456, 0.388], [1.939, 1.096, 9.271], [4.359, 10.453, 5.418], [7.081, 1.243, 1.63], [2.135, 9.499, 3.956], [0.646, 4.815, 8.608], [7.043, 6.453, 5.405], [2.613, 8.125, 1.522], [9.088, 6.145, 9.462], [2.023, 0.252, 1.54], [9.244, 6.205, 1.824], [9.081, 1.311, 5.893], [6.769, 6.939, 8.174], [7.151, 0.34, 4.253], [4.785, 9.569, 2.736], [0.16, 10.382, 7.581], [1.684, 1.406, 5.374], [9.789, 0.716, 0.542], [8.848, 2.527, 2.828], [4.851, 10.342, 8.196], [6.863, 6.392, 0.314], [8.054, 9.038, 6.565], [4.687, 5.387, 9.694], [2.412, 9.231, 6.923], [4.587, 2.69, 8.56], [3.719, 1.278, 3.234], [4.89, 3.048, 1.353], [4.866, 7.876, 6.758], [10.108, 9.927, 4.98], [3.67, 5.393, 1.98], [9.46, 5.287, 4.399], [8.407, 8.471, 0.988], [3.694, 6.356, 4.558], [1.251, 6.557, 10.223], [2.876, 9.025, 9.453], [5.4, 8.326, 10.381], [1.153, 4.456, 5.731], [2.706, 3.752, 10.172]], "O": [[8.531, 3.165, 0.214], [4.836, 5.072, 6.939], [8.871, 5.561, 7.026], [8.482, 8.033, 3.762], [7.728, 3.679, 5.747], [8.799, 2.624, 8.113], [6.607, 1.657, 6.948], [0.459, 4.146, 0.91], [6.032, 2.732, 3.74], [8.673, 9.345, 9.104], [1.307, 5.323, 3.351], [6.17, 8.633, 4.822]], "Si": [[2.219, 3.069, 5.591], [1.91, 8.087, 10.509], [3.017, 5.107, 3.532], [2.912, 0.408, 4.556], [8.488, 6.555, 0.397], [9.395, 9.615, 0.002], [0.167, 0.666, 6.02], [1.677, 9.285, 2.3], [8.061, 2.379, 6.669], [1.708, 4.768, 7.316], [5.783, 1.67, 0.593], [6.995, 7.443, 4.036], [0.521, 5.704, 4.786], [4.499, 2.773, 3.142], [8.66, 1.847, 1.226], [6.663, 7.755, 6.628], [4.44, 9.659, 9.765], [5.571, 10.055, 4.209], [0.129, 6.428, 8.91], [5.763, 6.765, 9.597], [5.65, 1.371, 8.232], [1.338, 4.768, 10.229], [7.76, 2.944, 9.315], [9.289, 7.8, 2.389], [7.902, 5.684, 8.318], [4.04, 6.385, 6.29], [1.545, 7.701, 6.797], [9.464, 9.105, 7.686], [7.298, 1.789, 3.273], [8.426, 10.296, 5.324], [3.79, 0.212, 1.899], [5.189, 4.339, 8.38], [4.15, 9.439, 6.818], [1.72, 10.017, 8.396], [1.048, 0.498, 0.172], [6.568, 7.923, 1.084], [2.869, 2.578, 8.87], [4.059, 4.432, 0.599], [8.243, 5.215, 5.559], [0.598, 8.77, 4.362]], "Zr": [[4.102, 7.512, 2.821], [9.874, 4.36, 2.536]]}}, "structure_relaxed_by_dft": {"cubic_cell_side_angstrom": 10.51, "positions_angstrom": {"N": [[6.191, 7.282, 2.591], [0.131, 7.751, 7.826], [2.523, 6.329, 7.172], [0.192, 8.553, 2.689], [0.573, 9.288, 10.296], [0.839, 7.324, 5.24], [6.664, 1.644, 9.604], [2.453, 3.223, 7.308], [3.335, 3.58, 4.232], [6.934, 4.279, 8.63], [4.561, 0.45, 0.384], [1.936, 1.092, 9.258], [4.348, 10.439, 5.416], [7.069, 1.244, 1.635], [2.128, 9.486, 3.95], [0.642, 4.807, 8.594], [7.031, 6.444, 5.394], [2.622, 8.125, 1.512], [9.071, 6.137, 9.451], [2.017, 0.257, 1.541], [9.226, 6.185, 1.84], [9.067, 1.314, 5.868], [6.752, 6.925, 8.162], [7.137, 0.34, 4.25], [4.776, 9.567, 2.734], [0.161, 10.372, 7.569], [1.673, 1.412, 5.356], [9.774, 0.717, 0.542], [8.849, 2.517, 2.833], [4.845, 10.332, 8.186], [6.847, 6.37, 0.322], [8.04, 9.031, 6.554], [4.678, 5.373, 9.68], [2.409, 9.223, 6.916], [4.583, 2.689, 8.546], [3.714, 1.277, 3.233], [4.876, 3.034, 1.351], [4.861, 7.865, 6.747], [10.096, 9.919, 4.969], [3.682, 5.389, 1.981], [9.448, 5.293, 4.385], [8.386, 8.469, 0.999], [3.698, 6.36, 4.558], [1.247, 6.546, 10.214], [2.868, 9.018, 9.436], [5.399, 8.315, 10.364], [1.158, 4.459, 5.72], [2.704, 3.746, 10.157]], "O": [[8.515, 3.167, 0.219], [4.837, 5.059, 6.922], [8.866, 5.571, 7.014], [8.463, 8.05, 3.759], [7.72, 3.683, 5.751], [8.796, 2.6, 8.107], [6.601, 1.646, 6.932], [0.459, 4.141, 0.906], [6.033, 2.741, 3.738], [8.658, 9.343, 9.094], [1.315, 5.312, 3.339], [6.154, 8.622, 4.812]], "Si": [[2.218, 3.072, 5.58], [1.906, 8.076, 10.489], [3.024, 5.109, 3.532], [2.904, 0.41, 4.552], [8.473, 6.491, 0.409], [9.37, 9.602, 0.012], [0.162, 0.671, 6.01], [1.67, 9.272, 2.294], [8.054, 2.375, 6.658], [1.71, 4.759, 7.31], [5.776, 1.665, 0.59], [6.982, 7.433, 4.029], [0.521, 5.703, 4.774], [4.496, 2.773, 3.136], [8.646, 1.846, 1.231], [6.658, 7.751, 6.624], [4.435, 9.642, 9.753], [5.558, 10.05, 4.206], [0.12, 6.42, 8.898], [5.751, 6.752, 9.585], [5.643, 1.369, 8.22], [1.342, 4.763, 10.21], [7.754, 2.93, 9.304], [9.272, 7.791, 2.387], [7.891, 5.675, 8.304], [4.04, 6.377, 6.286], [1.544, 7.694, 6.793], [9.451, 9.102, 7.677], [7.298, 1.789, 3.278], [8.417, 10.28, 5.306], [3.782, 0.217, 1.89], [5.188, 4.331, 8.366], [4.147, 9.428, 6.816], [1.718, 10.013, 8.378], [1.038, 0.493, 0.177], [6.574, 7.91, 1.08], [2.863, 2.572, 8.862], [4.056, 4.424, 0.601], [8.237, 5.216, 5.549], [0.594, 8.757, 4.359]], "Zr": [[4.101, 7.519, 2.826], [9.894, 4.338, 2.545]]}}, "run_times": ["melt and quench on the learned potential PET-MAD-S 1.6 (with VASP's single points, to correct its pressure), 6 runs (102 atoms): 6,401 to 6,645 s each on 4 vCPUs (AMD EPYC).", "r²SCAN+rVV10 relaxation in VASP, 6 runs (102 atoms): 211 to 391 s each on 16 vCPUs (AMD EPYC, Intel Xeon).", "r²SCAN response to a field in VASP, 4 runs (102 atoms): 1,022 to 1,393 s each on 16 vCPUs (AMD EPYC).", "r²SCAN+rVV10 force constants in VASP, 4 runs (102 atoms): 564 to 772 s each on 16 vCPUs (AMD EPYC).", "r²SCAN+rVV10 elastic constants in VASP, 6 runs (102 atoms): 580 to 1,043 s each on 16 vCPUs (AMD EPYC).", "HSE06 levels in VASP, 4 runs (102 atoms): 99 to 181 s each on 16 vCPUs (AMD EPYC).", "r²SCAN optical spectrum in VASP, 4 runs (102 atoms): 572 to 1,270 s each on 16 vCPUs (AMD EPYC)."]}